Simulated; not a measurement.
{"material": "amorphous SiO₂/largely crystalline HfO₂ with an oxide layer of 75% Gd and 25% Sr", "family": "dipole layers between amorphous silica and largely crystalline hafnia", "design": {"dopant": "Sr", "codopant": "Gd", "share": 75}, "added_cations_1e14_per_cm2": {"Gd": 5.44, "Sr": 1.81}, "method": "Learned potentials made this structure. NEP89 quenched the two films, and PET-MAD relaxed them, and then, with every mass set to 25 u, melted the middle of the stack at 5000 K, held it at 3200 K for 4.5 ps, cooled it to 1400 K in 9 ps and then to 100 K, and relaxed it. r²SCAN in VASP at 420 eV (PAW, Γ point, dipole correction) then relaxed it for up to 12 steps, towards 0.12 eV/Å. Atoms tagged 0 stayed where the potentials put them, and those tagged 2 moved as one body. A threshold shift is the vacuum step of a blank, which is the same stack with a layer of HfO₂, less this stack's. The learned potential is poor for open 4f shells, so it melted Y in place of Gd, and only the DFT relaxation tells the two apart. There Gd is trivalent, with its 4f electrons held in the core, so their levels are left out of the gap. Our DFT code has no PAW file of Eu, Gd or Yb with 4f in the core, so VASP calculated these cells. The undoped ones are our DFT code's.", "check_against_measurements": "This method missed its check: for six elements, differences between mean shifts were 0.32 V off, where 0.25 was allowed and predicting no change gives 0.44. That supports a large change's direction, and not its size. The other quantities are unchecked. Measured with Gd alone, in other stacks: about −0.35 V from a cap of unknown dose, though +0.11 V without the gate's silicon overlayer (Caraveo-Frescas et al., Applied Physics Letters, 2012). Measured with Sr alone, in other stacks: the most negative of five caps of unknown dose (Kirsch et al., Applied Physics Letters, 2008), whose shifts were 0.25 to 0.6 V in size (Sivasubramani et al., VLSI Symposium 2007).", "limits": "There is no silicon channel, gate metal or fixed charge, and the layer was put at the interface by hand. The potentials have no explicit long-range electrostatics. PET-MAD's energies favour large dipoles more than r²SCAN's do, so it probably exaggerates differences between layers. The slab's free faces can set its gap. The melt's height is fixed by an assumed volume for each oxide, which the added thickness mostly repeats.", "note": "This is one small glass. Its step scatters from glass to glass by 0.6 to 1.2 V, depending on the layer, so only the mean of many is a prediction. A state's shares are of its weight inside VASP's PAW spheres, and another division would give other shares.", "zero_of_the_shifts": "The blank only adds HfO₂ to HfO₂, which should shift nothing, yet its vacuum step lies 0.26 ± 0.05 V from that of the stack with no layer, for an unknown cause. So the zero of these shifts is unsure by about that much, and those from the blank were mostly more negative than the measured ones.", "threshold_shift_of_all_cells_V": {"mean": -0.618, "standard_error": 0.074, "cells": 128, "mean_from_the_stack_with_no_layer": -0.353}, "r2SCAN": {"vacuum_step_hafnia_less_silica_eV": -1.092, "slab_gap_eV": 3.681, "highest_filled_state_shares": {"Si": 0.0, "O": 0.96, "Hf": 0.02, "Gd": 0.02, "Sr": 0.0}, "lowest_empty_state_shares": {"Si": 0.0, "O": 0.14, "Hf": 0.85, "Gd": 0.01, "Sr": 0.0}, "threshold_shift_V": -0.883, "largest_force_left_eV_per_angstrom": 0.145, "dopants": {"Gd": {"effective_coordination_number": 5.6, "oxygen_bond_angstrom": 2.333, "share_of_its_oxygens_on_Si": 0.46, "share_of_its_oxygens_on_Hf": 0.54}, "Sr": {"effective_coordination_number": 6.84, "oxygen_bond_angstrom": 2.645, "share_of_its_oxygens_on_Si": 0.12, "share_of_its_oxygens_on_Hf": 0.88}}, "Si_O_Si_bridges": 42, "oxygens_on_one_Si": 12, "O_O_bonds": 0}, "structure_from_the_learned_potentials": {"cell_angstrom": [10.5, 10.5, 29.0], "elements": "Si Si O O O Si O Si Si O O Si O O Si O O O O O O Si O O Si Si Si Si O O O Si O O O O Si O Si O O O O O Si O O O Si O O Si O Si O O Si O O O Si O Si O O O O O Si O Si O O O O Hf O Hf O Hf O O Hf O Hf Hf O O Hf O O O Hf O Hf O Hf O O O Hf O Hf O Hf Hf O Hf O O O O O O O O O O O O Hf O O O O Hf Hf O O Hf O O O Hf Hf Hf O Hf O O Hf O O O Gd O Sr O Gd O O O O O Gd Sr O Gd Gd O O O Gd", "tags": "0110110001000111101101101011110110011101111111001001001110100000110001002121111122221222211212122111112211122121112121212212121212222122211122111111111111111111111", "positions_angstrom": [[5.265, 9.789, 6.17], [7.489, 5.827, 9.227], [1.159, 4.733, 13.617], [4.364, 3.748, 6.575], [8.515, 5.184, 10.319], [1.71, 5.52, 12.273], [2.082, 4.79, 7.225], [4.171, 7.804, 8.183], [0.012, 1.104, 6.897], [5.897, 9.853, 10.179], [4.382, 6.175, 7.902], [0.307, 8.926, 5.905], [2.952, 1.602, 7.38], [8.053, 10.227, 11.294], [9.454, 9.508, 11.017], [7.122, 0.916, 14.844], [7.487, 6.023, 12.909], [5.263, 8.869, 7.547], [9.977, 3.036, 11.024], [1.477, 1.794, 12.359], [6.665, 4.502, 8.695], [5.685, 8.256, 10.486], [1.794, 2.936, 9.102], [0.81, 10.486, 6.008], [10.374, 1.722, 11.945], [8.231, 9.89, 6.142], [9.296, 8.52, 13.902], [6.564, 7.246, 13.357], [2.762, 4.668, 11.34], [9.778, 9.76, 14.897], [0.596, 0.721, 8.395], [6.691, 0.517, 11.019], [9.502, 1.731, 13.292], [3.448, 6.298, 5.534], [4.139, 8.991, 5.244], [5.715, 8.039, 12.109], [2.775, 1.0, 11.611], [6.943, 1.999, 10.345], [2.056, 1.378, 8.713], [9.77, 8.622, 12.358], [9.42, 8.516, 9.713], [2.276, 6.935, 12.72], [6.665, 7.095, 9.869], [5.979, 0.73, 12.438], [9.997, 4.513, 10.306], [3.804, 2.249, 11.811], [1.498, 8.148, 5.114], [10.365, 4.466, 8.701], [5.735, 0.648, 14.021], [6.758, 9.815, 5.483], [2.825, 8.132, 7.325], [6.098, 3.241, 9.627], [8.307, 6.558, 7.994], [2.994, 7.885, 5.717], [4.23, 7.974, 9.788], [2.679, 0.668, 10.011], [4.091, 3.873, 11.843], [8.932, 0.849, 6.534], [9.889, 7.178, 14.645], [9.318, 9.075, 5.216], [3.603, 5.219, 6.795], [0.397, 2.699, 6.786], [4.455, 2.186, 7.181], [5.073, 0.924, 6.344], [5.307, 4.055, 10.788], [0.329, 5.511, 11.304], [5.297, 2.321, 8.58], [10.45, 8.149, 7.323], [1.056, 3.74, 7.895], [5.303, 6.874, 14.294], [9.045, 8.014, 8.153], [8.076, 9.159, 7.575], [2.061, 5.615, 23.826], [6.536, 10.01, 17.711], [9.057, 5.615, 23.823], [8.92, 4.28, 17.046], [7.945, 2.543, 16.954], [3.823, 5.63, 19.689], [7.656, 8.358, 14.044], [7.316, 10.272, 19.543], [9.05, 2.806, 23.882], [2.056, 0.365, 23.832], [0.308, 1.657, 23.46], [0.312, 0.403, 21.877], [8.911, 1.636, 15.286], [9.064, 9.494, 22.363], [9.062, 0.366, 23.834], [0.307, 3.129, 22.074], [3.809, 6.905, 23.458], [4.696, 1.756, 14.612], [5.5, 6.863, 19.945], [5.559, 8.055, 23.886], [7.585, 6.226, 19.887], [5.554, 0.364, 23.819], [1.038, 9.866, 16.091], [7.317, 0.398, 21.876], [2.06, 4.242, 22.355], [9.064, 4.446, 20.284], [2.118, 4.438, 20.171], [1.982, 9.538, 20.267], [6.263, 3.052, 18.617], [5.485, 9.655, 20.215], [9.054, 4.24, 22.357], [7.295, 5.651, 21.876], [0.315, 5.327, 19.559], [3.581, 0.27, 19.653], [10.463, 1.2, 16.578], [5.552, 4.245, 22.359], [2.061, 2.807, 23.883], [6.304, 7.426, 16.725], [2.059, 8.057, 23.884], [3.113, 10.216, 12.451], [4.129, 6.31, 17.813], [7.513, 8.006, 18.895], [7.314, 8.375, 22.074], [9.238, 9.767, 20.158], [5.554, 5.613, 23.837], [0.109, 3.58, 18.222], [3.797, 0.396, 21.871], [2.321, 3.758, 16.177], [5.56, 9.486, 22.355], [5.552, 2.805, 23.883], [0.219, 8.895, 17.632], [3.81, 8.372, 22.066], [9.538, 6.968, 19.991], [3.804, 1.656, 23.452], [1.51, 2.368, 17.309], [3.806, 3.119, 22.058], [5.304, 4.221, 20.061], [7.308, 6.904, 23.46], [0.312, 8.375, 22.064], [0.314, 5.652, 21.871], [7.302, 3.125, 22.064], [0.403, 8.453, 19.586], [0.312, 6.909, 23.454], [2.061, 9.493, 22.357], [3.813, 5.648, 21.875], [5.417, 8.158, 18.317], [3.876, 9.561, 18.054], [1.694, 6.875, 19.429], [7.305, 1.659, 23.454], [9.064, 8.055, 23.886], [5.342, 3.466, 16.956], [7.632, 1.694, 19.415], [8.447, 7.55, 16.719], [5.094, 9.802, 14.664], [1.55, 6.172, 15.837], [7.952, 5.552, 15.738], [2.85, 2.832, 14.279], [2.051, 1.477, 18.991], [2.164, 8.515, 15.278], [7.324, 4.982, 18.306], [4.861, 1.553, 18.782], [10.029, 5.999, 17.559], [3.622, 8.44, 13.57], [10.066, 1.785, 19.953], [2.471, 0.891, 16.141], [4.868, 0.638, 16.642], [9.265, 5.196, 13.768], [10.418, 0.328, 11.061], [9.622, 3.577, 15.257], [4.246, 4.234, 13.4], [5.627, 5.48, 16.094]]}, "structure_after_r2SCAN": {"cell_angstrom": [10.5, 10.5, 29.0], "elements": "Si Si O O O Si O Si Si O O Si O O Si O O O O O O Si O O Si Si Si Si O O O Si O O O O Si O Si O O O O O Si O O O Si O O Si O Si O O Si O O O Si O Si O O O O O Si O Si O O O O Hf O Hf O Hf O O Hf O Hf Hf O O Hf O O O Hf O Hf O Hf O O O Hf O Hf O Hf Hf O Hf O O O O O O O O O O O O Hf O O O O Hf Hf O O Hf O O O Hf Hf Hf O Hf O O Hf O O O Gd O Sr O Gd O O O O O Gd Sr O Gd Gd O O O Gd", "tags": "0110110001000111101101101011110110011101111111001001001110100000110001002121111122221222211212122111112211122121112121212212121212222122211122111111111111111111111", "positions_angstrom": [[5.265, 9.789, 6.17], [7.502, 5.81, 9.212], [1.231, 4.682, 13.584], [4.364, 3.748, 6.575], [8.505, 5.121, 10.297], [1.712, 5.449, 12.218], [2.082, 4.79, 7.225], [4.171, 7.804, 8.183], [0.012, 1.104, 6.897], [6.052, 9.832, 9.947], [4.382, 6.175, 7.902], [0.307, 8.926, 5.905], [2.952, 1.602, 7.38], [8.102, 10.256, 11.271], [9.455, 9.445, 10.987], [7.078, 0.802, 14.481], [7.534, 6.062, 12.654], [5.263, 8.869, 7.547], [9.91, 2.905, 10.914], [1.471, 1.785, 12.216], [6.665, 4.502, 8.695], [5.743, 8.287, 10.372], [1.792, 2.935, 9.107], [0.81, 10.486, 6.008], [10.379, 1.615, 11.829], [8.231, 9.89, 6.142], [9.212, 8.381, 13.82], [6.528, 7.19, 13.154], [2.872, 4.628, 11.4], [9.686, 9.682, 14.72], [0.596, 0.721, 8.395], [6.744, 0.494, 10.868], [9.534, 1.587, 13.174], [3.448, 6.298, 5.534], [4.139, 8.991, 5.244], [5.801, 8.149, 11.981], [2.799, 0.982, 11.553], [7.037, 1.984, 10.24], [2.056, 1.378, 8.713], [9.68, 8.496, 12.286], [9.399, 8.463, 9.696], [2.145, 6.946, 12.442], [6.652, 7.059, 9.811], [5.853, 0.651, 12.18], [9.959, 4.408, 10.272], [3.805, 2.235, 11.782], [1.498, 8.148, 5.114], [10.365, 4.466, 8.701], [5.644, 0.535, 13.77], [6.758, 9.815, 5.483], [2.825, 8.132, 7.325], [6.14, 3.227, 9.612], [8.307, 6.558, 7.994], [2.994, 7.885, 5.717], [4.24, 8.01, 9.778], [2.739, 0.65, 9.957], [4.189, 3.821, 11.9], [8.932, 0.849, 6.534], [9.768, 7.036, 14.557], [9.318, 9.075, 5.216], [3.603, 5.219, 6.795], [0.397, 2.699, 6.786], [4.455, 2.186, 7.181], [5.073, 0.924, 6.344], [5.41, 3.99, 10.849], [0.313, 5.327, 11.3], [5.297, 2.321, 8.58], [10.45, 8.149, 7.323], [1.056, 3.74, 7.895], [5.206, 6.702, 13.922], [9.045, 8.014, 8.153], [8.076, 9.159, 7.575], [1.64, 5.18, 23.404], [6.194, 9.592, 17.326], [8.635, 5.179, 23.401], [8.592, 4.075, 16.75], [7.708, 2.3, 16.673], [3.496, 5.162, 19.297], [7.566, 8.231, 14.036], [6.878, 9.869, 19.17], [8.628, 2.37, 23.46], [1.634, -0.071, 23.41], [-0.114, 1.221, 23.038], [-0.11, -0.033, 21.455], [8.812, 1.431, 15.088], [8.642, 9.058, 21.941], [8.64, -0.07, 23.412], [-0.114, 2.694, 21.652], [3.387, 6.469, 23.037], [4.569, 1.598, 14.358], [5.081, 6.44, 19.561], [5.137, 7.619, 23.464], [7.174, 5.857, 19.515], [5.133, -0.071, 23.397], [0.88, 9.735, 15.921], [6.895, -0.038, 21.454], [1.638, 3.807, 21.933], [8.587, 4.066, 19.867], [1.728, 4.079, 19.782], [1.573, 9.155, 19.864], [6.035, 2.664, 18.297], [5.048, 9.175, 19.817], [8.633, 3.804, 21.935], [6.873, 5.216, 21.454], [-0.117, 4.988, 19.273], [3.236, -0.112, 19.3], [10.232, 0.982, 16.532], [5.13, 3.809, 21.937], [1.64, 2.371, 23.461], [5.826, 7.003, 16.391], [1.637, 7.621, 23.462], [3.059, 10.184, 12.389], [3.639, 5.993, 17.473], [7.054, 7.64, 18.552], [6.892, 7.94, 21.652], [8.801, 9.354, 19.75], [5.132, 5.177, 23.415], [-0.226, 3.356, 17.93], [3.375, -0.04, 21.449], [2.133, 3.68, 16.112], [5.138, 9.051, 21.933], [5.13, 2.369, 23.461], [-0.008, 8.632, 17.322], [3.388, 7.936, 21.644], [9.086, 6.615, 19.718], [3.382, 1.22, 23.03], [1.267, 2.244, 17.116], [3.384, 2.684, 21.636], [4.962, 3.804, 19.701], [6.886, 6.469, 23.038], [-0.11, 7.94, 21.642], [-0.108, 5.217, 21.45], [6.88, 2.689, 21.642], [-0.021, 8.081, 19.23], [-0.11, 6.473, 23.032], [1.639, 9.057, 21.935], [3.392, 5.213, 21.453], [4.958, 7.765, 17.954], [3.466, 9.254, 17.654], [1.211, 6.504, 18.943], [6.883, 1.223, 23.033], [8.642, 7.619, 23.464], [5.011, 2.917, 16.677], [7.353, 1.254, 19.006], [7.954, 7.35, 16.414], [5.058, 9.672, 14.434], [1.407, 6.186, 16.164], [7.646, 5.268, 15.364], [2.668, 2.73, 14.197], [1.812, 1.191, 18.681], [2.014, 8.419, 15.097], [6.883, 4.645, 17.909], [4.67, 1.121, 18.624], [9.556, 5.781, 17.332], [3.515, 8.319, 13.418], [9.734, 1.3, 19.457], [2.202, 0.877, 15.801], [4.584, 0.443, 16.355], [9.248, 5.075, 13.568], [10.487, 0.202, 10.991], [9.485, 3.381, 15.068], [4.365, 4.126, 13.485], [5.336, 5.025, 15.578]]}, "run_times": ["melt and quench of 2 cells with the learned potential PET-MAD, 64 runs (163 atoms): 2,127 to 6,183 s each on 4 vCPUs (AMD EPYC, Intel Xeon).", "r²SCAN relaxation in VASP, 128 runs (163 atoms): 764 to 6,133 s each on 16 vCPUs (AMD EPYC, Intel Xeon).", "HSE06 single point in VASP, 4 runs (163 atoms): 1,410 to 1,821 s each on 16 vCPUs (AMD EPYC, Intel Xeon)."]}